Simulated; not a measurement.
{"formula": "FeVSe3", "space_group": "P2_1", "property": "altermagnetism and spin splitting", "method": {"name": "r²SCAN+rVV10", "program": "dft", "known_error": "Its classing of a given order agreed with a second analysis for all 137 antiferromagnets in our tests, so it is as sure as the calculated order and structure."}, "notes": ["In the calculated order, spins are opposed in all of the Fe–V pairs at 2.94 Å and in none at 3.13 Å. The real crystal's pattern can be another.", "The remaining notes are on the crystal's structure and ground state.", "r²SCAN's large moments can open a gap in a chalcogenide or pnictide of Fe, Co or Ni that is really a metal, as FeSe is, though a real gap may also be over twice as wide.", "r²SCAN+rVV10 can choose the wrong magnetic order, or give one to a crystal that really has none."], "structure": {"cell": {"a": 3.679, "b": 5.993, "c": 9.835, "beta": 99.27}, "sites": [["Fe", "2a", 0.1072, 0, 0.2372], ["V", "2a", 0.3094, 0.8736, 0.6708], ["Se", "2a", 0.1247, 0.6095, 0.2279], ["Se", "2a", 0.2433, 0.1615, 0.4585], ["Se", "2a", 0.4442, 0.6446, 0.885]], "relaxed_in": "r²SCAN+rVV10", "starting_structure": "a calculated one from the Alexandria database"}, "values": {"is_altermagnet": false, "largest_spin_moment_within_a_sphere_μB": 3.27, "best_other_order_less_best_altermagnet_meV_per_magnetic_atom": -94}, "ground_state": {"method": "r²SCAN+rVV10", "program": "dft", "energy_above_hull_meV_per_atom": 71, "magnetic_order": "antiferromagnetic"}, "notes_on_the_results": {"notes": ["It isn't an altermagnet, since a translation takes one spin's atoms to the other's, which makes the two spins' bands the same at every k-point. Of the orders that were searched, the best altermagnet lies 94 meV per Fe or V atom higher. That compares the best order of each sort on the structure and k-points of the search's rougher runs, and so leaves out what each gains by relaxing.", "The remaining notes are on the crystal's structure and ground state.", "The crystal's relaxation began in space group Ama2 with 10 atoms in the primitive cell, and didn't keep that symmetry."]}}